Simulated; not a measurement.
{"formula": "GeAsSe", "space_group": "Pnna", "property": "spin–orbit splittings at the band edges", "method": {"name": "r²SCAN with spin–orbit coupling", "program": "dft", "known_error": "In our tests on 11 semiconductors with no atom heavier than tellurium, r²SCAN's split-off energies were typically 5% under the measured ones (in Carrier and Wei, arXiv:cond-mat/0403409), while its gaps are usually too narrow, and its spin splittings have had only one test against measurement (Sakano et al., arXiv:1205.3005)."}, "notes": ["The bands, and so the gap, were made self-consistent with spin–orbit coupling, with no atom moved.", "The crystal has an inversion, which with time reversal keeps every level twofold, so no band's spins are split.", "Coordinates of k are in the reciprocal axes of the conventional cell.", "The remaining notes are on the crystal's structure and ground state.", "The gap in r²SCAN+rVV10 is typically 20 to 30% too narrow, by our tests."], "structure": {"cell": {"a": 5.085, "b": 10.188, "c": 11.907}, "sites": [["Ge", "4c", 0.25, 0, 0.2343], ["Ge", "4d", 0.7052, 0.25, 0.25], ["As", "8e", 0.0785, 0.5855, 0.8688], ["Se", "8e", 0.0716, 0.6566, 0.39]], "relaxed_in": "r²SCAN+rVV10", "starting_structure": "a measured one from the Crystallography Open Database"}, "values": {"r²SCAN_gap_without_the_coupling_eV": 1.82, "r²SCAN_gap_with_the_coupling_eV": 1.8, "valence_top_at": "near k = (0.41, 0, 0.5)", "conduction_bottom_at": "near k = (0.27, 0.37, 0.5)", "valence_spin_splitting_meV": 0, "valence_spin_splitting_coefficient_α_eV_Å": 0, "conduction_spin_splitting_meV": 0, "conduction_spin_splitting_coefficient_α_eV_Å": 0}, "ground_state": {"method": "r²SCAN+rVV10", "program": "dft", "energy_above_hull_meV_per_atom": 0, "magnetic_order": "none"}, "notes_on_the_results": {"notes": ["Without the coupling, neither edge is a threefold level that lies clear of the other bands, so no split-off energy is given."]}, "run_times": {"this_property": ["r²SCAN single point (24 atoms, 16 k-points): 14 s on 4 vCPUs (AMD EPYC).", "r²SCAN single point (24 atoms, 72 k-points): 11 s on 16 vCPUs (AMD EPYC).", "r²SCAN single point with band energies, 3 runs (24 atoms, 16 k-points): from 17 s (bands at 38 k-points) to 23 s (bands at 52 k-points) on 16 vCPUs (AMD EPYC), summing to 57 s.", "r²SCAN+SOC single point with band energies (24 atoms, 16 k-points, with a search for the band edges): 47 min on 16 vCPUs (AMD EPYC).", "Together these used 13 vCPU-hours."]}}